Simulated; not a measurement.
{"series": "Knocking F, kicked with any ligands of its own, off bare TiN(100), along the normal, after a modification (2 in the cell, or 2.8 per nm²)", "what_changes": "the modifier, and with it the site", "about": "These values are gathered from the members' own records, and the series may have further members that aren't given here. A pair of members is compared in the methods that have both. The methods disagree on it if two put it in opposite orders, each by more than any stated margin, and it's otherwise too close to tell if one is within that margin. Signs are counted likewise. A percentage is null where the mean size is within the margin. Agreement between methods doesn't show that they're right.", "quantities": [{"quantity": "the least kick that takes it off, in eV", "methods_and_checks": ["Molecular dynamics in r²SCAN in VASP, on few k-points, with each threshold found to within 3%. Where surfaces are compared, each has one site, chosen for its few bonds to the host, and beside a foreign atom if any is. It needn't be the easiest site. A group's atoms all get the same velocity, and the threshold for a recoil of just one of them could be quite different. A sample was searched again in other functionals. Three thresholds in r²SCAN were checked against electron-beam damage. A threshold's largest part is the energy to free an atom, which was checked by 24 elements' cohesive energies, without zero-point or spin–orbit terms. In r²SCAN those are a mean of 0.36 eV (6%) off, and the differences between elements 0.51 eV (25%), of which 94% have the right sign. The three thresholds meet the marks that were set beforehand, and those differences miss theirs, of 20%. Neither check has a surface of this sort, so it's unchecked."], "members": [{"member": "N replaced by 3 F: F from atom 67, with 2 bonds to Ti", "note": "After a weaker kick it comes back while moving fast sideways, and might then bounce off. Its own record lists doubts.", "r²SCAN": 9.34}, {"member": "added F: F from atom 64, with 1 bond to Ti", "note": "Its own record lists doubts.", "r²SCAN": 6.21, "PBEsol": 6.21, "RPBE": 5.91}]}, {"quantity": "the frozen removal energy, in eV", "methods_and_checks": ["In VASP, on few k-points. The energy to take the kicked atoms far away with every atom frozen, theirs and the slab's, as single points on the r²SCAN structure. The slab and the free atoms are each neutral, and each the lowest that a few starting spins led to. The other methods start from r²SCAN's electronic states, and only rVV10 has long-range dispersion. Nothing relaxes, so it's more than a desorption energy. It can't be measured."], "members": [{"member": "N replaced by 3 F: F from atom 67, with 2 bonds to Ti", "note": "Its own record lists doubts.", "r²SCAN": 6.75, "r²SCAN+rVV10": 6.82, "PBEsol": 7.06, "RPBE": 6.36}, {"member": "added F: F from atom 64, with 1 bond to Ti", "note": "Its own record lists doubts.", "r²SCAN": 6.11, "r²SCAN+rVV10": 6.16, "PBEsol": 6.26, "RPBE": 5.75}], "agreement": {"margin": 0.1, "all methods": {"on_each_member's_sign": {"agree": 2, "disagree": 0}, "on_each_pair's_order": {"agree": 1, "disagree": 0}}, "r²SCAN+rVV10 against r²SCAN": {"on_each_member's_sign": {"agree": 2, "disagree": 0}, "on_each_pair's_order": {"agree": 1, "disagree": 0}, "mean_difference": 0.06, "mean_absolute_difference_as_percent_of_the_mean_size": 0.9, "mean_absolute_difference_in_changes_between_members_as_percent_of_their_mean_size": 3.1}, "PBEsol against r²SCAN": {"on_each_member's_sign": {"agree": 2, "disagree": 0}, "on_each_pair's_order": {"agree": 1, "disagree": 0}, "mean_difference": 0.23, "mean_absolute_difference_as_percent_of_the_mean_size": 3.6, "mean_absolute_difference_in_changes_between_members_as_percent_of_their_mean_size": 25.0}, "RPBE against r²SCAN": {"on_each_member's_sign": {"agree": 2, "disagree": 0}, "on_each_pair's_order": {"agree": 1, "disagree": 0}, "mean_difference": -0.375, "mean_absolute_difference_as_percent_of_the_mean_size": 5.8, "mean_absolute_difference_in_changes_between_members_as_percent_of_their_mean_size": 4.7}}}]}